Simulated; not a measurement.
{"formula": "BiIn2GaS6", "space_group": "P2_1/m", "property": "band gap", "method": {"name": "HSE06, without phonons or spin–orbit coupling, but for the values that name the coupling", "program": "dft", "known_error": "In our tests on 56 compounds of Tl, Pb or Bi, HSE06 without spin–orbit coupling missed the measured gap by 0.5 eV on average, and was usually too wide."}, "notes": ["HSE06's band edges were sought on its k-mesh, at points where the ground state's bands lie at or near their edges, and where its own levels pointed to a narrower gap. So a place that symmetry doesn't fix is usually taken from those bands, and is only rough.", "The change that spin–orbit coupling makes to the gap is from HSE06 made self-consistent with it.", "In our tests on 16 gaps under 4 eV, HSE06 with the coupling was 0.2 eV narrower than measured on average, and it can be 1 eV narrower in an ionic crystal.", "Coordinates of k are in the reciprocal axes of the conventional cell."], "values": {"band_gap_eV": 2.72, "gap_type": "indirect", "valence_top_at": "Γ", "conduction_bottom_at": "near k = (0.2, 0, 0.03)", "least_direct_gap_eV": 2.76, "least_direct_gap_at": "near k = (0.1, 0, 0.02)", "band_gap_with_spin_orbit_eV": 2.34, "least_direct_gap_with_spin_orbit_eV": 2.41}, "structure": {"cell": {"a": 11.186, "b": 3.8, "c": 12.283, "beta": 116.81}, "sites": [["Bi", "2e", 0.0936, 0.25, 0.388], ["In", "2e", 0.2401, 0.25, 0.7764], ["In", "2e", 0.4498, 0.25, 0.3563], ["Ga", "2e", 0.6666, 0.25, 0.9058], ["S", "2e", 0.0109, 0.25, 0.7803], ["S", "2e", 0.2381, 0.25, 0.1309], ["S", "2e", 0.4584, 0.25, 0.7336], ["S", "2e", 0.6418, 0.25, 0.0769], ["S", "2e", 0.656, 0.25, 0.5688], ["S", "2e", 0.8593, 0.25, 0.396]], "relaxed_in": "r²SCAN+rVV10", "starting_structure": "a calculated one from the Materials Project"}, "ground_state": {"method": "r²SCAN+rVV10", "program": "dft", "energy_above_hull_meV_per_atom": 0, "band_gap_eV": 2.22, "band_gap_with_spin_orbit_eV": 1.91, "magnetic_order": "none"}, "notes_on_the_results": {"notes": ["At their nearest, the two edges' k-points lie 0.14 Å⁻¹ apart."]}, "run_times": {"this_property": ["HSE06 single point with band energies (20 atoms, 20 k-points, bands at 5 k-points): 24 s on 32 vCPUs (AMD EPYC).", "HSE06 single point with band energies (20 atoms, 15 k-points, bands at 4 k-points): 36 s on 16 vCPUs (AMD EPYC).", "HSE06+SOC single point with band energies (20 atoms, 15 k-points, bands at 4 k-points): 2.6 min on 32 vCPUs (AMD EPYC).", "Together these used 1.8 vCPU-hours."]}}